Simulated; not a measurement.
{"formula": "MgPdPtZn", "space_group": "F-43m", "property": "orbital make-up of the electronic states", "method": {"name": "r²SCAN, with Löwdin's projections of the states", "program": "our DFT code", "known_error": "In our tests on 61 crystals, our DFT code and VASP agreed within 0.05 eV on a centre and 1 point on a share nine times in ten, but another choice of orbitals often changes a share by 10 to 60% of itself, and typically moves a centre by 0.1 eV, or by 0.3 for an early metal's d and 0.7 for a metal's p."}, "notes": ["Our DFT code projects the states on free atoms' orbitals, made orthogonal by Löwdin's method, and our own script averages over energy, so counts and shares are approximate.", "A shell's centre is the mean energy of the middle 80% of its filled states, over all its element's atoms, and its marks are the means around their 10% and 90% points. Its count includes its share of the bonds, so a formally empty shell has one too.", "In our tests against measurement (in arXiv:1505.05245 and arXiv:2007.11150), r²SCAN put the d states of Zn and Cd 1.6 to 3.2 eV too high.", "Energies are from the Fermi level, and states are counted down to −12 eV, or −17 for Zn 3d. A shell may have gaps between its marks, so its centre is a mean and needn't be a level. Weight in a distant band can pull a mark far out, and the centre too.", "Densities of states are of both spins, and are converged to about 5%, except beside narrow peaks and in dips. Those at the Fermi level are averaged over about 0.1 eV, so beside a steep edge they take in its tail.", "These states are calculated without spin–orbit coupling, which would split Pt 5d."], "caution": "Some of these results are doubtful; see the notes after them.", "values": {"filled_shells": {"Pd 4d": {"electrons_per_atom": 9.6, "centre_eV": -3.29, "lower_mark_eV": -5.1, "upper_mark_eV": -2.0}, "Pt 5d": {"electrons_per_atom": 9.4, "centre_eV": -3.44, "lower_mark_eV": -5.3, "upper_mark_eV": -2.0}, "Zn 3d": {"electrons_per_atom": 10.0, "centre_eV": -7.4, "lower_mark_eV": -7.6, "upper_mark_eV": -6.6}}, "states_at_the_fermi_level_per_eV_per_atom": 0.34, "mean_states_per_eV_per_atom_in_ranges_from_the_fermi_level": {"−1.5 to 0 eV": 0.26, "−0.3 to 0 eV": 0.34, "0 to 0.3 eV": 0.35, "0 to 1.5 eV": 0.3}, "shares_at_the_fermi_level_percent": {"Pd 4d": 20, "Pt 5d": 17, "Zn 3d": 1, "the rest": 62}, "states_at_the_fermi_level_per_eV_per_atom_of_its_element": {"Pd 4d": 0.27, "Pt 5d": 0.24, "Zn 3d": 0.007}}, "structure": {"cell": {"a": 6.169}, "sites": [["Mg", "4a", 0, 0, 0], ["Pd", "4c", 0.25, 0.25, 0.25], ["Pt", "4d", 0.75, 0.75, 0.75], ["Zn", "4b", 0.5, 0.5, 0.5]], "relaxed_in": "r²SCAN", "starting_structure": "a calculated one from the Alexandria database"}, "ground_state": {"method": "r²SCAN", "program": "our DFT code", "energy_above_hull_meV_per_atom": 34, "magnetic_order": "none"}, "notes_on_the_results": {"notes": ["Within 1.5 eV of the Fermi level the density of states, per eV and atom and averaged over about 0.1 eV, is highest (0.43) at the lower end of that range. Within 1.5 eV of the Fermi level it is lowest (0.14) at −0.70 eV.", "The rest of the states lies in shells that aren't named, such as most elements' outer s, or in no orbital, as between the atoms. At the Fermi level it is so large that the named shells are a poor description. Most metals' empty p shells aren't projected on, so their neighbours' counts and shares take in part of that weight."]}, "run_times": {"this_property": ["Our DFT code, r²SCAN single point with density of states (4 atoms, 10×10×10 k-mesh, 18×18×18 k-mesh for the density of states): 21 s on 4 vCPUs (Intel Xeon)."]}}